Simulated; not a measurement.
{"formula": "Na2Ca3PaSe6", "space_group": "C2/m", "property": "refractive index and optical absorption", "method": {"name": "r²SCAN+rVV10 by independent particles, moved to HSE06's gap, without excitons, local fields, phonons or spin–orbit coupling", "program": "dft", "known_error": "We have no test on magnets, and in our tests on 54 other crystals with direct gaps over 1.2 eV, it missed the refractive index measured below the gap by 3% on average."}, "notes": ["Spin–orbit coupling, which is left out, splits a partly filled f shell, and may change the gap and this spectrum markedly.", "The onsets share the error of HSE06's gap. We have no test on such magnets, and in our tests on four magnetic dioxides of actinides HSE06 missed the measured gap by 0.3 eV on average.", "Coordinates of k are in the reciprocal axes of the conventional cell.", "The remaining notes are on the crystal's structure and ground state.", "Few compounds of Pa have been made, so a missing competing phase is likelier than usual.", "A partly filled 5f shell has several states in r²SCAN, and a calculation can end in one that is up to 0.1 eV per atom above the lowest, with another gap and another ranking of the magnetic orders.", "r²SCAN puts the filled 5f levels of protactinium too high and the empty ones too low, so the real gap may be much wider than r²SCAN's.", "With spin–orbit coupling a gap in r²SCAN+rVV10 is usually too narrow, so it needn't be nearer the real one than the gap without.", "r²SCAN+rVV10 can choose the wrong magnetic order, or give one to a crystal that really has none."], "caution": "Some of these results are doubtful; see the notes after them.", "values": {"refractive_index_at_long_wavelengths": 2.21, "electronic_permittivity": 4.89, "refractive_index_at_589_nm": 2.31, "refractive_index_at_589_nm_by_polarisation": {"along b": 2.29, "nearly perpendicular to the bc plane": 2.3, "at 8° from c": 2.34}, "birefringence_at_long_wavelengths": 0.037, "birefringence_at_589_nm": 0.049, "abbe_number": null, "onset_of_direct_absorption_at_1_per_μm_eV": 2.39, "onset_above_band_gap_eV": 0.09, "onset_of_direct_absorption_at_10_per_μm_eV": 4.35, "direct_absorption_at_589_nm_per_μm": 0, "efficiency_of_an_ideal_solar_cell_0.5_μm_thick_by_direct_absorption_percent": 7.6}, "structure": {"cell": {"a": 7.25, "b": 12.538, "c": 7.21, "beta": 109.57}, "sites": [["Na", "4g", 0, 0.1659, 0], ["Ca", "2c", 0, 0, 0.5], ["Ca", "4h", 0, 0.3305, 0.5], ["Pa", "2b", 0, 0.5, 0], ["Se", "4i", 0.2626, 0, 0.2476], ["Se", "8j", 0.2442, 0.3391, 0.2507]], "relaxed_in": "r²SCAN+rVV10", "starting_structure": "a calculated one from the Alexandria database"}, "ground_state": {"method": "r²SCAN+rVV10", "program": "dft", "energy_above_hull_meV_per_atom": 7, "magnetic_order": "ferromagnetic", "kind_of_order_is_decided_in_this_method": false}, "notes_on_the_results": {"notes": ["Every transition is moved up by 1.35 eV, which makes the least direct gap 2.31 eV, as in HSE06. That is also its band gap, to within 0.02 eV.", "The transition across r²SCAN+rVV10's least direct gap, at the zone-boundary point k = (0, 1, 0), is weak: its Kane energy 2|p|²/m is 0.02 eV, as a mean over polarisations. The first transition at that point whose mean Kane energy is 1 eV or more lies 2.38 eV higher.", "Some polarisation reaches 1 per μm at 2.35 eV, but from 2.56 to 3.33 eV none does, and only at 4.24 eV do they all. The first polarisation lies at 14° from c and the last at 8° from a, 64° apart. In between, the strongest absorption falls back to 0.00 per μm, at 4.06 eV.", "Up to 9 eV, the mean ε₂, smoothed by 0.1 eV, has peaks of 7.0 at 5.3 eV and 7.5 at 7.6 eV.", "The mean index rises by 0.0630 from 656 to 486 nm, for an Abbe number of 20.8, which doesn't count, since the crystal absorbs at or near those wavelengths.", "Sunlight (AM1.5G) offers 8.9 mA/cm² above the band gap of 2.30 eV, of which a film 500 nm thick on a mirror, with no reflection at its front, absorbs 4.2. With only the radiative loss of a perfect absorber with that gap, a film's efficiency would be 7.6%. That is as uncertain as the absorption near the edge.", "The shift exceeds the gap that it corrects, so the strength of the absorption near the edge is uncertain. Where that absorption is strong, the index is uncertain too, even at long wavelengths. In a magnet one shift for all transitions is crude, and those within an ion's own shell, which colour many such crystals, are missing. With Pa, spin–orbit coupling could lower the edge by anything from almost nothing to about 1.2 eV, and no value from this spectrum is corrected for that. If p, d or f levels of Pa form a band edge, spin–orbit coupling mixes them, which can brighten a weak or forbidden transition, though not one that parity forbids, and can shrink the spread between polarisations. r²SCAN+rVV10 misplaces the f levels of Pa, so the transitions from or to them are unreliable.", "A weaker band lies below the main absorption, and the onset at 1 per μm may be either's.", "The remaining notes are on the crystal's structure and ground state.", "The ground state's moments on protactinium are the spins alone, without the orbital moments that spin–orbit coupling brings. The real moments on protactinium, and their order, may be quite different, or they may vanish.", "The magnetic order is undecided, since the lowest states are too close to rank with confidence. The spins lie 7.2 Å or more apart and hardly couple, so they would be paramagnetic at all but the lowest temperatures.", "The gap depends on the order: in r²SCAN+rVV10 and on the same k-points, another state, with opposed spins and no net moment, has a gap that is 0.06 eV wider."]}, "run_times": {"this_property": ["HSE06 single point with band energies, 2 runs (12 atoms, 3×3×3 k-mesh, bands at 7 k-points, spin-polarised): 5.0 to 8.5 min each on 16 vCPUs (Intel Xeon).", "PBEsol+U single point, 2 runs (12 atoms, 8 k-points, spin-polarised): 14 to 28 s each on 4 vCPUs (Intel Xeon).", "PBEsol+U search for the lowest filling of the orbitals (12 atoms, 8 k-points, spin-polarised, light settings): 2.0 min on 4 vCPUs (Intel Xeon).", "r²SCAN+rVV10 single point with independent-particle optics, 2 runs (12 atoms, 150 k-points, spin-polarised): 95 s (1 k-point for the optics, 46 empty bands) and 14 min (84 empty bands, k·p interpolation between the k-points) on 16 vCPUs (Intel Xeon).", "Together these used 7.9 vCPU-hours."]}}